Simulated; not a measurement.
{"formula": "SrRuO3", "space_group": "C222_1", "property": "magnetic ground state among collinear orders", "method": {"name": "r²SCAN", "program": "dft", "known_error": "On oxides and halides that come out as metals without a U in our tests, it told rightly whether a magnet has a net moment or is an antiferromagnet in 25 of 44, and gave moments to 32 of 38 that have no magnetic order. Its competing phases and elements may have used one too. Put on one zero, their energies agreed within 0.13 meV per atom in nine of ten, but about one magnetic run in fifty ended in another state."}, "notes": ["The moments are spins alone, and a site's is that within a sphere whose radius is about 0.4 of its atom's shortest bond. That holds only a third to three quarters of a 4d or 5d ion's spin.", "A label such as O1 counts that element's sites, in the structure's order.", "Without a U, r²SCAN can turn an insulating oxide or halide with moments into a metal.", "r²SCAN can give a metal moments that are too large, or that the real one lacks, and can choose the wrong order."], "caution": "Some of these results are doubtful; see the notes after them.", "values": {"magnetic_order": "antiferromagnetic", "kind_of_order_is_decided_in_this_method": true, "net_moment_μB_per_formula_unit": 0.0, "site_moments_μB": {"Ru": [0.87, -0.87], "O1": [0.17, -0.17], "O3": [0.18, -0.18]}, "list_of_orders": [{"order": "the ground state's order (spins opposed in all of the Ru–Ru pairs at 2.45 Å, none at 3.91 Å and none at 3.95 Å)", "energy_meV_per_magnetic_atom": -28}, {"order": "spins opposed in all of the Ru–Ru pairs at 2.45 Å, none at 3.91 Å and all at 3.95 Å", "energy_meV_per_magnetic_atom": -4.7}, {"order": "parallel spins (0.6 μB on Ru)", "energy_meV_per_magnetic_atom": 0}, {"order": "spins opposed in none of the Ru–Ru pairs at 2.45 Å, none at 3.91 Å and all at 3.95 Å (0.6 μB on Ru)", "energy_meV_per_magnetic_atom": 10.9}, {"order": "spins opposed in all of the Ru–Ru pairs at 2.45 Å, all at 3.91 Å and all at 3.95 Å (0.5 μB on Ru)", "energy_meV_per_magnetic_atom": 45}]}, "measured": ["Measured on SrRuO3 (orthorhombic): saturation moment per atom 0.28 μB (low temperature).", "Measured on SrRuO3 (orthorhombic distorted perovskite (GdFeO3 type), Pnma): saturation moment per atom 0.28 μB (high-field magnetization)."], "structure": {"cell": {"a": 5.597, "b": 9.635, "c": 9.388}, "sites": [["Sr", "4a", 0.0328, 0, 0], ["Sr", "4b", 0, 0.3454, 0.25], ["Ru", "8c", 0.0365, 0.3309, 0.8828], ["O", "4a", 0.5765, 0, 0], ["O", "4b", 0, 0.8308, 0.25], ["O", "8c", 0.1731, 0.2492, 0.4723], ["O", "8c", 0.2368, 0.4104, 0.7231]], "relaxed_in": "r²SCAN", "starting_structure": "a calculated one from the Open Quantum Materials Database"}, "ground_state": {"method": "r²SCAN", "program": "dft", "energy_above_hull_meV_per_atom": 27}, "notes_on_the_results": {"notes": ["By their coarse meshes of k-points, the list's energies can be several meV off.", "The crystal lies 27 meV per atom above another structure of this formula, one from the Materials Project in space group Pnma.", "Spins are opposed in all of the Ru–Ru pairs at 2.53 Å. The spins form (001) layers 2.2 to 2.5 Å apart, two up and two down. The pairs that O bridges at over 140° are Ru–O–Ru at 3.89 Å (160°) and 3.93 Å (167°), all parallel.", "This is the lowest state found from 11 collinear starts. The list's distances and energies, per Ru, are from rougher runs with fewer k-points, on the structure relaxed from parallel spins. With the two compared states relaxed and with the full k-points, this state lies 37 meV per Ru below parallel spins. The list leaves out further states, from +17.8 up.", "The ground state leaves out spin–orbit coupling, which is strong on Ru, and can change or remove the moments, and with them the order and any gap."]}}